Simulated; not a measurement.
{"property": "how strain changes a hop's barrier", "host": "bixbyite Sc2O3", "formula": "Sc2O3", "defect": "an interstitial Co", "symbol": "Co_i", "method": "Plane-wave PAW DFT, in a supercell of 160 sites with one k-point away from Γ, Gaussian smearing of 0.01 eV and no symmetry, at 0 K and without vibrations, dispersion or spin–orbit coupling. The starts are the lowest form and the highest saddle of the lowest path for long-range travel that a search with elastic bands had found in r²SCAN, without strain and with an older build. r²SCAN relaxed the atoms to 0.005 eV/Å without strain, and to 0.01 at each strain of the series. The saddle, to twice those forces, came from a minimum-mode search that tested its curvature and order once but not its ends, and was mostly followed by relaxations across that mode and our own Newton steps along it. HSE06 and PBEsol each moved the atoms again, without strain. Each method has its own lattice and elastic constants, and its cutoff's middle is 570 eV in r²SCAN, 510 eV in HSE06 and 510 eV in PBEsol. Each relaxed cell was searched for lower electronic states, with an open shell's net spin held. A strained one starts from the unstrained structure and magnetic order, so another form may come lower under strain. Dipoles come from the stress less the perfect supercell's, averaged over the defect's own symmetry. Charged formation energies have Kumagai and Oba's correction, with r²SCAN's static permittivity and its slope in the strain. Their dipoles take the band edge's own slope, in place of the program's estimated offset. A barrier is a plain difference of energies.", "known_error": "This kind missed its check against measurements. The main methods missed five measured migration volumes, all small, by 93% of their mean size on average. Only one was in a host with a gap, germanium, where r²SCAN has the right sign but over twice the size. No saddle's anisotropy was checked. A migration volume can depend on the supercell's size, mostly in oxides and Ge. In r²SCAN a larger supercell changed 13 of 77 migration volumes by over 10% and 0.5 Å³, with a median of 19% among those. Ten of them were among the 32 in oxides, and two among the five in Ge.", "definitions": "Strain and stress are positive in tension. The conventional cell's a lies along x and its b in the plane of x and y, and tensors are listed as xx, yy, zz, yz, xz and xy. The elastic dipole is minus the formation energy's slope in the strain, with the atoms' chemical potentials fixed. The relaxation volume is that energy's slope in the pressure, where 1 Å³ is 6.24 meV/GPa. It's the crystal's change of volume at a fixed number of sites. An atom's listed neighbours are only its nearest, and may leave out bonds that are over about a tenth longer. A charged defect's values depend on where its electrons go, and have the Fermi level tied to the valence band's top unless they name the conduction band. Where a strain splits either edge, dipoles and slopes take its mean. The barrier is the saddle's energy over the lowest form's, which needn't lie beside it, and leaves out the defect's formation. The migration dipole is the saddle's less the mean over the lowest form's orientations, and a positive migration volume means that pressure raises the barrier. Under biaxial strain the crystal is a film on the named plane with a free face, and under uniaxial stress a bar along the named direction with free sides, both by linear elasticity. Slopes are for the printed orientation under each equivalent plane or direction. The series takes at each sign the one that lowers the energy most, as if the defect could turn, and does so for the form and the saddle separately, so it gives the easiest copy of this hop, which needn't be enough for long-range travel. The barrier's slopes hold only while a strain splits the lowest form's orientations by less than kT.", "notes": ["This charge needn't be the stable one at a given Fermi level.", "The series changes the barrier by more than the margin at which the search met another form. No such rival was strained, so at the larger strains this needn't be the barrier to travel.", "All the methods share a supercell and k-point that needn't have the host's symmetry. Where an unpaired electron has nearly equal orbitals to choose from, that can pick one or turn the dipole."], "host_crystal": {"space_group": "Ia-3", "a_b_c_Å": {"r²SCAN": [9.834, 9.834, 9.834], "HSE06": [9.825, 9.825, 9.825], "PBEsol": [9.788, 9.788, 9.788]}, "volume_per_atom_Å3": {"r²SCAN": 11.89, "HSE06": 11.85, "PBEsol": 11.72}, "bulk_modulus_GPa": {"r²SCAN": 182, "HSE06": 182, "PBEsol": 179}, "elastic_constants_in_r²SCAN_GPa": {"C11": 288, "C12": 129, "C44": 93}, "band_gap_eV": {"r²SCAN": 4.44, "HSE06": 5.71, "PBEsol": 3.86}, "gap_under_pressure_meV_per_GPa": {"r²SCAN": 8.3, "HSE06": 8.1, "PBEsol": 6.1}}, "lowest_form": {"charge": 1, "net_spin_μB": 2, "structure_in_r²SCAN": {"point_group_within_0.04_Å": "-3", "in_words": "One Co lies between the sites, with 6 O at 2.14 to 2.15 Å and 6 Sc at 2.60 Å. The largest moments, in μB, are 1.81 on Co.", "nearest_atoms_Å": ["Co 0.00 0.00 0.00", "O 1.04 -1.47 1.16", "O -1.47 -1.16 -1.04", "O 1.47 1.16 1.04", "O 1.16 -1.04 -1.47", "O -1.16 1.04 1.47", "O -1.04 1.47 -1.16", "Sc 0.00 -2.57 -0.35", "Sc -2.57 0.35 0.00", "Sc -0.35 0.00 -2.57", "Sc 0.00 2.58 0.35", "Sc 2.57 -0.35 0.00", "Sc 0.35 0.00 2.57"]}, "Bader_charges_and_volumes_in_r²SCAN": "Co +0.75 e and 10.2 Å³; the perfect host's O -1.40 e and 14.1 Å³; the perfect host's Sc +2.10 e and 8.6 Å³", "elastic_dipole_eV": {"r²SCAN": [6.9, 6.9, 6.9, -0.5, -0.5, 0.5], "HSE06": [7.0, 7.0, 7.0, -0.3, -0.3, 0.3], "PBEsol": [6.5, 6.5, 6.5, -0.7, -0.7, 0.7]}, "relaxation_volume_Å3": {"r²SCAN": 6.1, "HSE06": 6.1, "PBEsol": 5.8}, "relaxation_volume_with_the_Fermi_level_at_the_conduction_band_Å3": {"r²SCAN": 7.4, "HSE06": 7.4, "PBEsol": 6.8}}, "saddle": {"charge": 1, "net_spin_μB": 2, "structure_in_r²SCAN": {"point_group_within_0.04_Å": "1", "in_words": "One Co lies between the sites, with 3 O at 1.82 to 1.99 Å and 2 Sc at 2.36 to 2.42 Å. The host's other largest moves are Sc by 0.44 Å. The largest moments, in μB, are 1.74 on Co.", "nearest_atoms_Å": ["Co 0.00 0.00 0.00", "O -1.57 0.40 -0.84", "O 0.81 0.28 1.67", "O 0.80 -1.80 -0.21", "Sc -0.68 2.06 0.92", "Sc -0.61 -1.27 -1.96"]}, "Bader_charges_and_volumes_in_r²SCAN": "Co +0.71 e and 11.2 Å³", "elastic_dipole_eV": {"r²SCAN": [13.8, 11.7, 9.7, 4.9, 3.4, -1.7], "HSE06": [14.0, 11.9, 9.8, 5.2, 3.6, -1.8], "PBEsol": [12.8, 10.4, 9.3, 4.5, 3.2, -2.0]}, "relaxation_volume_Å3": {"r²SCAN": 10.3, "HSE06": 10.4, "PBEsol": 9.7}, "relaxation_volume_with_the_Fermi_level_at_the_conduction_band_Å3": {"r²SCAN": 11.6, "HSE06": 11.7, "PBEsol": 10.7}}, "hop": {"largest_moves_between_its_ends": "Co by (1.2, 1.2, -1.2) Å", "barrier_eV": {"r²SCAN": 1.51, "HSE06": 1.57, "PBEsol": 1.46}, "migration_dipole_eV": {"r²SCAN": [6.8, 4.7, 2.7, 4.9, 3.4, -1.7], "HSE06": [7.0, 4.9, 2.8, 5.2, 3.6, -1.8], "PBEsol": [6.3, 3.8, 2.8, 4.5, 3.2, -2.0]}, "migration_volume_Å3": {"r²SCAN": 4.2, "HSE06": 4.3, "PBEsol": 3.9}, "slopes_of_the_barrier": {"meV_per_%_of_biaxial_strain": {"(0 0 1)": {"r²SCAN": -91, "HSE06": -94, "PBEsol": -75}, "(0 1 0)": {"r²SCAN": -53, "HSE06": -55, "PBEsol": -56}, "(1 0 0)": {"r²SCAN": -13, "HSE06": -16, "PBEsol": -9}}, "meV_per_%_of_strain_under_uniaxial_stress": {"[1 1 0]": {"r²SCAN": -13, "HSE06": -13, "PBEsol": -4}, "[1 -1 0]": {"r²SCAN": -56, "HSE06": -58, "PBEsol": -53}, "[1 0 -1]": {"r²SCAN": 22, "HSE06": 23, "PBEsol": 18}, "[1 0 1]": {"r²SCAN": -62, "HSE06": -66, "PBEsol": -61}, "[0 1 -1]": {"r²SCAN": 56, "HSE06": 59, "PBEsol": 52}, "[0 1 1]": {"r²SCAN": -66, "HSE06": -71, "PBEsol": -59}}}, "classical_rates_with_an_assumed_prefactor_of_1e13_per_s": {"at_400_°C": {"log10_of_hops_per_s": {"r²SCAN": 1.7, "HSE06": 1.2, "PBEsol": 2.1}, "factor_at_1_GPa_of_pressure": {"r²SCAN": 0.64, "HSE06": 0.63, "PBEsol": 0.66}, "range_of_the_methods_in_decades": 0.8}}}, "agreement_of_the_methods": "Each of the defect's volumes and slopes has 3 methods. Of the 14 that aren't close to zero, they agree on every sign, and their range is a median 10% of the largest size.", "series_in_r²SCAN": {"hydrostatic_pressure": {"volume_change_%": [-1.5, 0.0, 1.5], "pressure_GPa": [2.83, 0.0, -2.64], "lowest_form": {"mean_distance_from_Co_to_its_6_nearest_O_Å": [2.135, 2.144, 2.153]}, "saddle": {"mean_distance_from_Co_to_its_3_nearest_O_Å": [1.888, 1.896, 1.904]}, "barrier_eV": [1.581, 1.509, 1.439]}, "biaxial_strain_on_(0 0 1)_unless_another_is_named": {"strain_%": [-2.0, -1.0, 0.0, 1.0, 2.0], "stress_GPa": [-6.42, -3.11, 0.0, 2.92, 5.64], "volume_change_per_unit_strain": 1.1, "lowest_form": {"mean_distance_from_Co_to_its_6_nearest_O_Å": [2.131, 2.138, 2.144, 2.15, 2.157]}, "saddle": {"plane": ["(1 0 0)", "(1 0 0)", null, "(0 0 1)", "(0 0 1)"], "mean_distance_from_Co_to_its_3_nearest_O_Å": [1.891, 1.894, 1.896, 1.906, 1.918]}, "barrier_eV": [1.519, 1.518, 1.509, 1.41, 1.296]}, "uniaxial_stress_along_[1 1 0]_unless_another_is_named": {"strain_%": [-1.0, 0.0, 1.0], "stress_GPa": [-2.34, 0.0, 2.25], "volume_change_per_unit_strain": 0.42, "lowest_form": {"direction": ["[1 -1 0]", null, "[1 1 0]"], "mean_distance_from_Co_to_its_6_nearest_O_Å": [2.138, 2.144, 2.143]}, "saddle": {"direction": ["[0 1 -1]", null, "[0 1 1]"], "mean_distance_from_Co_to_its_3_nearest_O_Å": [1.897, 1.896, 1.899]}, "barrier_eV": [1.453, 1.509, 1.453]}}, "run_times": ["r²SCAN relaxation and search for lower states of the perfect supercell, in the DFT code (160 atoms): 311 s on 8 vCPUs (AMD EPYC).", "r²SCAN relaxation and search for lower states, in the DFT code (161 atoms): 369 s on 8 vCPUs (AMD EPYC 9755).", "r²SCAN relaxations and searches for lower states under strain of the perfect supercell, in the DFT code, 7 runs (160 atoms): 413 to 1,121 s each on 8 vCPUs (AMD EPYC).", "r²SCAN relaxations and searches for lower states under strain, in the DFT code (161 atoms): 3,093 s on 8 vCPUs (Intel Xeon).", "r²SCAN saddle search and search for lower states, in the DFT code (161 atoms): 6,031 s on 8 vCPUs (AMD EPYC 9755).", "r²SCAN saddle searches and searches for lower states under strain, in the DFT code (161 atoms): 7,795 s on 8 vCPUs (AMD EPYC 9755).", "HSE06 relaxation and search for lower states of the perfect supercell, in the DFT code (160 atoms): 33 s on one H200.", "HSE06 relaxation and search for lower states, in the DFT code (161 atoms): 34 s on one H100.", "HSE06 saddle search and search for lower states, in the DFT code (161 atoms): 70 s on one H100.", "PBEsol relaxation and search for lower states of the perfect supercell, in the DFT code (160 atoms): 114 s on 8 vCPUs (AMD EPYC).", "PBEsol relaxation and search for lower states, in the DFT code (161 atoms): 249 s on 8 vCPUs (AMD EPYC 9755).", "PBEsol saddle search and search for lower states, in the DFT code (161 atoms): 668 s on 8 vCPUs (AMD EPYC 9755)."]}